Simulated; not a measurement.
{"formula": "La3Pd2Zn2Si4", "space_group": "Immm", "property": "electric field gradients and quadrupole couplings", "method": {"name": "r²SCAN", "program": "our DFT code", "known_error": "In our tests on 74 crystals, 83 quadrupole couplings of various elements lay typically 10% from the measured ones, and within 25% four times in five, though small ones can be far off."}, "notes": ["The gradients are for atoms at rest. Vzz is the tensor's principal value of largest size. A coupling is the size of eQVzz/h, for the isotope's tabulated quadrupole moment Q (Stone, IAEA, INDC(NDS)-0833, 2021). A site's number counts its element's sites in the structure's order.", "The gradient at Pd is what is left of large parts that cancel. In our repeats of gradients over 0.3 × 10²¹ V/m² that passed our other checks, our DFT code's and VASP's sizes differed by over a quarter at 3 of 36 sites of Pd and 12 of 55 of Pt."], "caution": "Some of these results are doubtful; see the notes after them.", "values": {"sites": {"La1": {"Vzz_1e21_V_per_m2": -4.03, "asymmetry": 0.47, "Vzz_axis": "along a", "isotope": "139La", "quadrupole_coupling_size_MHz": 20.1, "highest_NQR_line_MHz": 4.21}, "La2": {"Vzz_1e21_V_per_m2": -6.19, "asymmetry": 0.6, "Vzz_axis": "along a", "isotope": "139La", "quadrupole_coupling_size_MHz": 30.9, "highest_NQR_line_MHz": 6.36}, "Pd": {"Vzz_1e21_V_per_m2": 16.7, "asymmetry": 0.0, "isotope": "105Pd", "quadrupole_coupling_size_MHz": 267, "highest_NQR_line_MHz": 80.0}, "Zn": {"Vzz_1e21_V_per_m2": -3.27, "asymmetry": 0.11, "isotope": "67Zn", "quadrupole_coupling_size_MHz": 9.65, "highest_NQR_line_MHz": 2.89}, "Si1": {"Vzz_1e21_V_per_m2": 1.39, "asymmetry": 0.89}, "Si2": {"Vzz_1e21_V_per_m2": -0.44, "asymmetry": 0.88}}}, "structure": {"cell": {"a": 4.227, "b": 4.266, "c": 25.154}, "sites": [["La", "2a", 0, 0, 0], ["La", "4j", 0.5, 0, 0.3525], ["Pd", "4j", 0.5, 0, 0.0958], ["Zn", "4i", 0, 0, 0.2498], ["Si", "4i", 0, 0, 0.4521], ["Si", "4j", 0.5, 0, 0.1925]], "relaxed_in": "r²SCAN", "starting_structure": "a calculated one from the Open Quantum Materials Database"}, "ground_state": {"method": "r²SCAN", "program": "our DFT code", "energy_above_hull_meV_per_atom": 22, "magnetic_order": "none"}, "notes_on_the_results": {"notes": ["At Pd, Zn, Si1 and Si2, a coarser mesh of k-points may change the gradient by up to a quarter, or by 0.04 × 10²¹ V/m² where it is small.", "Where the asymmetry is near 1, Vzz's sign and axis say little."]}, "run_times": {"this_property": ["Our DFT code, r²SCAN single point with electric field gradients (11 atoms, 880 k-points): 17 s on 16 vCPUs (AMD EPYC).", "Our DFT code, r²SCAN single point with electric field gradients (11 atoms, 400 k-points): 25 s on 4 vCPUs (AMD EPYC).", "Together these used 6.2 vCPU-minutes."]}}